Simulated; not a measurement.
{"series": "H that leaves one passivated site, to end in a nearby bond (at H98, a dangling bond on Ge, backed by three Ge) in a stack of GeO₂ on Ge(001), by the charge", "what_changes": "the charge", "about": "These values are gathered from the members' own records, and the series may have further members that aren't given here. A pair of members is compared in the methods that have both. The methods disagree on it if two put it in opposite orders, each by more than any stated margin, and it's otherwise too close to tell if one is within that margin. Signs are counted likewise. A percentage is null where the mean size is within the margin. Agreement between methods doesn't show that they're right.", "quantities": [{"quantity": "the barrier from the start, in eV", "methods_and_checks": [{"for": ["no added charge"], "about": "Plane-wave PAW DFT, with waves that fade out about a cutoff of 510 eV and end at 561, the one k-point (¼, ¼, ¼) and 0.01 eV of Gaussian smearing. A learned potential proposed each route, and r²SCAN and HSE06 each relaxed its ends and its elastic band, unless a member's note says otherwise. The other hybrids are single points on HSE06's path, and the other functionals on r²SCAN's. Each member has its own lowest route, so the partner atoms can differ, as well as what the series changes. A route has a start and an end. Each is this route's own local minimum, with the reactants or the products side by side, and their lowest form can lie well under it. Against 10 measured activation energies of H₂'s reaction with dangling bonds and of the H's loss, with zero-point terms, HSE06 was 0.35 eV off on average (16% of their size). That missed our marks, but beat predicting no change between like cases. The others' mean misses were: HISS 0.36 eV (17%), r²SCAN 0.39 eV (18%). At the Si and Ge of a channel, its barriers counted from H₂ in the gas were on average 0.33 eV too low (21%), and its energies to free an H atom 0.48 eV too high (18%). Some of the measured barriers count from H₂ dissolved in the oxide, which could move that first error by 0.1 eV (6%) either way. Those are all in Si, SiGe, SiC or SiO₂, and no other material's, passivant's or step's energy was checked."}, {"for": ["+1"], "about": "Plane-wave PAW DFT, with waves that fade out about a cutoff of 510 eV and end at 561, the one k-point (¼, ¼, ¼) and 0.01 eV of Gaussian smearing. A learned potential proposed each route, and r²SCAN and HSE06 each relaxed its ends and its elastic band, unless a member's note says otherwise. The other hybrids are single points on HSE06's path, and the other functionals on r²SCAN's. Each member has its own lowest route, so the partner atoms can differ, as well as what the series changes. A route has a start and an end. Each is this route's own local minimum, with the reactants or the products side by side, and their lowest form can lie well under it. Against 10 measured activation energies of H₂'s reaction with dangling bonds and of the H's loss, with zero-point terms, HSE06 was 0.35 eV off on average (16% of their size). That missed our marks, but beat predicting no change between like cases. The others' mean misses were: HISS 0.36 eV (17%), r²SCAN 0.39 eV (18%). At the Si and Ge of a channel, its barriers counted from H₂ in the gas were on average 0.33 eV too low (21%), and its energies to free an H atom 0.48 eV too high (18%). Some of the measured barriers count from H₂ dissolved in the oxide, which could move that first error by 0.1 eV (6%) either way. Those are all in Si, SiGe, SiC or SiO₂, and no other material's, passivant's or step's energy was checked. For GeO₂ on Ge(001), the HSE06 barrier for holes from Ge into amorphous GeO₂, as a mean over its interfaces, is 0.64 eV (16%) under the median of 3 laboratories' measurements, which span 0.9 eV. "}], "members": [{"member": "no added charge", "note": "It breaks Ge82–Ge90 and Ge93–H194. It forms Ge82–H194 and Ge90–H194.", "HSE06": 2.04, "HISS": 2.33, "r²SCAN": 1.93, "RPBE": 1.65}, {"member": "+1", "note": "It breaks Ge82–Ge90 and Ge93–H194. It forms Ge82–H194 and Ge90–H194. The hybrids' values are single points on r²SCAN's path. In HSE06, HISS and r²SCAN throughout the step a carrier stays in the stack's own bands, or on atoms further from the site, so the reacting atoms have another charge than the cell's, and the energies have no correction.", "HSE06": 2.03, "HISS": 2.31, "r²SCAN": 1.93}], "agreement": {"margin": 0.05, "all methods": {"on_each_member's_sign": {"agree": 2, "disagree": 0}, "on_each_pair's_order": {"agree": 0, "disagree": 0, "too_close_to_tell": 1}}, "HISS against HSE06": {"on_each_member's_sign": {"agree": 2, "disagree": 0}, "on_each_pair's_order": {"agree": 0, "disagree": 0, "too_close_to_tell": 1}, "mean_difference": 0.285, "mean_absolute_difference_as_percent_of_the_mean_size": 14.0, "mean_absolute_difference_in_changes_between_members_as_percent_of_their_mean_size": null}, "r²SCAN against HSE06": {"on_each_member's_sign": {"agree": 2, "disagree": 0}, "on_each_pair's_order": {"agree": 0, "disagree": 0, "too_close_to_tell": 1}, "mean_difference": -0.105, "mean_absolute_difference_as_percent_of_the_mean_size": 5.2, "mean_absolute_difference_in_changes_between_members_as_percent_of_their_mean_size": null}}}, {"quantity": "the reverse barrier, in eV", "methods_and_checks": [{"for": ["no added charge"], "about": "Plane-wave PAW DFT, with waves that fade out about a cutoff of 510 eV and end at 561, the one k-point (¼, ¼, ¼) and 0.01 eV of Gaussian smearing. A learned potential proposed each route, and r²SCAN and HSE06 each relaxed its ends and its elastic band, unless a member's note says otherwise. The other hybrids are single points on HSE06's path, and the other functionals on r²SCAN's. Each member has its own lowest route, so the partner atoms can differ, as well as what the series changes. A route has a start and an end. Each is this route's own local minimum, with the reactants or the products side by side, and their lowest form can lie well under it. Against 10 measured activation energies of H₂'s reaction with dangling bonds and of the H's loss, with zero-point terms, HSE06 was 0.35 eV off on average (16% of their size). That missed our marks, but beat predicting no change between like cases. The others' mean misses were: HISS 0.36 eV (17%), r²SCAN 0.39 eV (18%). At the Si and Ge of a channel, its barriers counted from H₂ in the gas were on average 0.33 eV too low (21%), and its energies to free an H atom 0.48 eV too high (18%). Some of the measured barriers count from H₂ dissolved in the oxide, which could move that first error by 0.1 eV (6%) either way. Those are all in Si, SiGe, SiC or SiO₂, and no other material's, passivant's or step's energy was checked."}, {"for": ["+1"], "about": "Plane-wave PAW DFT, with waves that fade out about a cutoff of 510 eV and end at 561, the one k-point (¼, ¼, ¼) and 0.01 eV of Gaussian smearing. A learned potential proposed each route, and r²SCAN and HSE06 each relaxed its ends and its elastic band, unless a member's note says otherwise. The other hybrids are single points on HSE06's path, and the other functionals on r²SCAN's. Each member has its own lowest route, so the partner atoms can differ, as well as what the series changes. A route has a start and an end. Each is this route's own local minimum, with the reactants or the products side by side, and their lowest form can lie well under it. Against 10 measured activation energies of H₂'s reaction with dangling bonds and of the H's loss, with zero-point terms, HSE06 was 0.35 eV off on average (16% of their size). That missed our marks, but beat predicting no change between like cases. The others' mean misses were: HISS 0.36 eV (17%), r²SCAN 0.39 eV (18%). At the Si and Ge of a channel, its barriers counted from H₂ in the gas were on average 0.33 eV too low (21%), and its energies to free an H atom 0.48 eV too high (18%). Some of the measured barriers count from H₂ dissolved in the oxide, which could move that first error by 0.1 eV (6%) either way. Those are all in Si, SiGe, SiC or SiO₂, and no other material's, passivant's or step's energy was checked. For GeO₂ on Ge(001), the HSE06 barrier for holes from Ge into amorphous GeO₂, as a mean over its interfaces, is 0.64 eV (16%) under the median of 3 laboratories' measurements, which span 0.9 eV. "}], "members": [{"member": "no added charge", "note": "It breaks Ge82–Ge90 and Ge93–H194. It forms Ge82–H194 and Ge90–H194.", "HSE06": 0.75, "HISS": 0.84, "r²SCAN": 0.75, "RPBE": 0.64}, {"member": "+1", "note": "It breaks Ge82–Ge90 and Ge93–H194. It forms Ge82–H194 and Ge90–H194. The hybrids' values are single points on r²SCAN's path. In HSE06, HISS and r²SCAN throughout the step a carrier stays in the stack's own bands, or on atoms further from the site, so the reacting atoms have another charge than the cell's, and the energies have no correction.", "HSE06": 0.71, "HISS": 0.79, "r²SCAN": 0.73}], "agreement": {"margin": 0.05, "all methods": {"on_each_member's_sign": {"agree": 2, "disagree": 0}, "on_each_pair's_order": {"agree": 0, "disagree": 0, "too_close_to_tell": 1}}, "HISS against HSE06": {"on_each_member's_sign": {"agree": 2, "disagree": 0}, "on_each_pair's_order": {"agree": 0, "disagree": 0, "too_close_to_tell": 1}, "mean_difference": 0.085, "mean_absolute_difference_as_percent_of_the_mean_size": 11.6, "mean_absolute_difference_in_changes_between_members_as_percent_of_their_mean_size": null}, "r²SCAN against HSE06": {"on_each_member's_sign": {"agree": 2, "disagree": 0}, "on_each_pair's_order": {"agree": 0, "disagree": 0, "too_close_to_tell": 1}, "mean_difference": 0.01, "mean_absolute_difference_as_percent_of_the_mean_size": 1.4, "mean_absolute_difference_in_changes_between_members_as_percent_of_their_mean_size": null}}}, {"quantity": "the reaction energy, in eV", "methods_and_checks": [{"for": ["no added charge"], "about": "Plane-wave PAW DFT, with waves that fade out about a cutoff of 510 eV and end at 561, the one k-point (¼, ¼, ¼) and 0.01 eV of Gaussian smearing. A learned potential proposed each route, and r²SCAN and HSE06 each relaxed its ends and its elastic band, unless a member's note says otherwise. The other hybrids are single points on HSE06's path, and the other functionals on r²SCAN's. Each member has its own lowest route, so the partner atoms can differ, as well as what the series changes. A route has a start and an end. Each is this route's own local minimum, with the reactants or the products side by side, and their lowest form can lie well under it. Against 10 measured activation energies of H₂'s reaction with dangling bonds and of the H's loss, with zero-point terms, HSE06 was 0.35 eV off on average (16% of their size). That missed our marks, but beat predicting no change between like cases. The others' mean misses were: HISS 0.36 eV (17%), r²SCAN 0.39 eV (18%). At the Si and Ge of a channel, its barriers counted from H₂ in the gas were on average 0.33 eV too low (21%), and its energies to free an H atom 0.48 eV too high (18%). Some of the measured barriers count from H₂ dissolved in the oxide, which could move that first error by 0.1 eV (6%) either way. Those are all in Si, SiGe, SiC or SiO₂, and no other material's, passivant's or step's energy was checked."}, {"for": ["+1"], "about": "Plane-wave PAW DFT, with waves that fade out about a cutoff of 510 eV and end at 561, the one k-point (¼, ¼, ¼) and 0.01 eV of Gaussian smearing. A learned potential proposed each route, and r²SCAN and HSE06 each relaxed its ends and its elastic band, unless a member's note says otherwise. The other hybrids are single points on HSE06's path, and the other functionals on r²SCAN's. Each member has its own lowest route, so the partner atoms can differ, as well as what the series changes. A route has a start and an end. Each is this route's own local minimum, with the reactants or the products side by side, and their lowest form can lie well under it. Against 10 measured activation energies of H₂'s reaction with dangling bonds and of the H's loss, with zero-point terms, HSE06 was 0.35 eV off on average (16% of their size). That missed our marks, but beat predicting no change between like cases. The others' mean misses were: HISS 0.36 eV (17%), r²SCAN 0.39 eV (18%). At the Si and Ge of a channel, its barriers counted from H₂ in the gas were on average 0.33 eV too low (21%), and its energies to free an H atom 0.48 eV too high (18%). Some of the measured barriers count from H₂ dissolved in the oxide, which could move that first error by 0.1 eV (6%) either way. Those are all in Si, SiGe, SiC or SiO₂, and no other material's, passivant's or step's energy was checked. For GeO₂ on Ge(001), the HSE06 barrier for holes from Ge into amorphous GeO₂, as a mean over its interfaces, is 0.64 eV (16%) under the median of 3 laboratories' measurements, which span 0.9 eV. "}], "members": [{"member": "no added charge", "note": "It breaks Ge82–Ge90 and Ge93–H194. It forms Ge82–H194 and Ge90–H194.", "HSE06": 1.28, "HISS": 1.49, "r²SCAN": 1.18, "RPBE": 1.01}, {"member": "+1", "note": "It breaks Ge82–Ge90 and Ge93–H194. It forms Ge82–H194 and Ge90–H194. The hybrids' values are single points on r²SCAN's path. In HSE06, HISS and r²SCAN throughout the step a carrier stays in the stack's own bands, or on atoms further from the site, so the reacting atoms have another charge than the cell's, and the energies have no correction.", "HSE06": 1.31, "HISS": 1.52, "r²SCAN": 1.2}], "agreement": {"margin": 0.05, "all methods": {"on_each_member's_sign": {"agree": 2, "disagree": 0}, "on_each_pair's_order": {"agree": 0, "disagree": 0, "too_close_to_tell": 1}}, "HISS against HSE06": {"on_each_member's_sign": {"agree": 2, "disagree": 0}, "on_each_pair's_order": {"agree": 0, "disagree": 0, "too_close_to_tell": 1}, "mean_difference": 0.21, "mean_absolute_difference_as_percent_of_the_mean_size": 16.2, "mean_absolute_difference_in_changes_between_members_as_percent_of_their_mean_size": null}, "r²SCAN against HSE06": {"on_each_member's_sign": {"agree": 2, "disagree": 0}, "on_each_pair's_order": {"agree": 0, "disagree": 0, "too_close_to_tell": 1}, "mean_difference": -0.105, "mean_absolute_difference_as_percent_of_the_mean_size": 8.1, "mean_absolute_difference_in_changes_between_members_as_percent_of_their_mean_size": null}}}]}